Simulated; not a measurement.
{"material": "Pm-3m CuAu₃(100) on Im-3m Cr(100)", "family": "joints between two conductors", "design": {"substrate": "Cr", "film": "CuAu3", "fit": 1}, "method": "One abrupt interface between two stoichiometric slabs in vacuum, at 0 K, with the film strained to the substrate. Indices are on the axes of each space group's standard setting. Each crystal was relaxed beforehand in r²SCAN+rVV10 in VASP. The learned potential PET-MAD ranked its faces and endings, and with D3 chose the arrangement, and but for magnetic metals and some other magnets set the film's thinning and inner displacements and each slab's far face, which DFT holds as they are. r²SCAN+rVV10 in our DFT code (PAW, 480 eV, dipole correction) relaxed up to 6 Å on each side of the interface, and the same atoms of each slab alone, for up to three pairs of endings. The values are those of the pair with the highest work of separation less the cost of its two cuts, which is the potential's less what the bare slabs gain in DFT.", "check_against_measurements": {"summary": "The works were compared with published values for 30 pairs. The 6 pairs of solid elements, whose values rest on estimated surface energies, were 0.27 J/m² off (root mean square), but the 24 of a metal on a carbide, nitride or boride, mostly measured as liquid drops and then raised by 28% (the median by which the solid metals' calculated surface energies exceed their liquids' measured surface tensions), were 1.3 J/m² too high on average, and their differences hardly beat predicting none (1.15 against 1.26 J/m²). The work functions of 41 faces, nearly all of elements, were 0.31 eV off, and 0.11 eV too low on average. Works between other compounds, and the distance, are unchecked. About a fifth of the library was added after this comparison: most of its magnets, ordered alloys and semimetals, every crystal of over 24 atoms, and those with Pr, Nd or a noble gas.", "properties": {"work of separation": {"bar": "missed, with an error in a change of 1.18 J/m², against a bar of 0.45 and 1.44 for predicting no change", "least_change_taken_as_resolved": "1.45 J/m²"}, "contact potential": {"bar": "missed, with an error in a change of 0.41 eV, against a bar of 0.30 and 0.82 for predicting no change", "least_change_taken_as_resolved": "0.45 eV"}}}, "warnings": ["r²SCAN makes chromium's moments several times too large, and its real order is a spin-density wave, so these values needn't be real chromium's.", "Chromium's calculated lattice constant is 2.3% over the measured one, so the strains aren't real chromium's.", "Nothing tests how far the two crystals would react in time, or whether this interface could be grown. Other faces, endings or oxygen contents can give very different values."], "substrate": {"formula": "Cr", "space_group": "Im-3m", "lattice_lengths_A": [2.951, 2.951, 2.951], "face": "(100)", "cells_in_the_ending": 1, "outer_planes_before_relaxing": "Cr, Cr at 1.5 Å, Cr at 3.0 Å", "space_group_note": "The group is that without the spins. The cell was relaxed in a magnetic order of lower symmetry.", "bare_work_function_eV": 3.84}, "film": {"formula": "CuAu3", "space_group": "Pm-3m", "lattice_lengths_A": [3.999, 3.999, 3.999], "face": "(100)", "cells_in_the_ending": 1, "outer_planes_before_relaxing": "CuAu, Au₂ at 2.0 Å", "on_the_relaxed_bare_face": "each element's outermost atom lies at a depth of 0.0 Å for Au and 0.3 Å for Cu", "note": "The lattice lengths are the unstrained crystal's, and the bare levels the strained film's.", "bare_work_function_eV": 4.96}, "fit": "1 cell of CuAu₃(100) on 2 of Cr(100), with [001] along [011], in 17.4 Å² and 28 atoms; the film is strained by +4.4% and +4.4% in the plane and −6.6% along its normal", "values": {"work_of_separation_J_per_m2": 3.88, "shortest_distance_across_A": 2.68, "contact_potential_eV": 1.12}, "standard_errors": {}, "definitions": {"work_of_separation_J_per_m2": "The energy to part the interface into two relaxed slabs, with the film still strained.", "shortest_distance_across_A": "The shortest distance between an atom of the substrate and one of the film.", "contact_potential_eV": "The film's work function less the substrate's, on the bare faces that join."}, "search": ["the learned potential PET-MAD, with D3's dispersion, relaxed 32 placings of 2 pairs of endings, and has a work of separation of 5.26 J/m² for this one", "Cr ends, before relaxing and in one cell of its face, in Cr, Cr at 1.5 Å, Cr at 3.0 Å", "CuAu₃ ends, before relaxing and in one cell of its face, in CuAu, Au₂ at 2.0 Å", "the potential has no spin, and was given V in place of Cr", "in the search, magnetic Cr kept its bulk's structure throughout"], "other_endings": ["in the same DFT with CuAu₃ ending in Au₂, CuAu at 2.0 Å, which ranks 0.25 J/m² behind: contact potential +1.32 eV and work of separation 3.63 J/m², with a bare work function of 5.16 eV for CuAu₃ and Au–Cr nearest across (its joined cell's furthest atom, of Cr, moved 0.05 Å)"], "bonding": "shortest distance across 2.68 Å (Au–Cr, the film's atom first); contacts within 1.17 times their covalent radii and 0.7 Å of both atoms' shortest: Au–Cr 28.7 per nm² at 2.68–3.11 Å, Cu–Cr 28.7 per nm² at 2.70–3.13 Å", "magnetism": ["bulk Cr is antiferromagnetic, with 2.7 µB on Cr, which came lowest from 3 collinear starts in VASP's r²SCAN before it was relaxed, by 293 meV for each magnetic atom; longer and non-collinear orders weren't tried, and the real crystal's may differ", "in our DFT code's spheres, which differ from VASP's, its magnetic atoms nearest the interface have 2.9 µB on Cr, against 3.3 µB on Cr at the bare face; inside the slab they have 2.5 µB on Cr", "Cr's cells are counted as magnetic ones, and its slab's moments needn't cancel", "with spins started as in the bulk, the joined cell has −0.1 µB, and its parts 0.0"], "moments_of_the_structures_atoms_bohr_magnetons": [-3.29, 2.65, -2.47, 2.52, -2.48, 2.5, -2.45, 2.94, -3.29, 2.65, -2.47, 2.52, -2.46, 2.5, -2.4, 2.94, 0.0, 0.0, 0.01, 0.01, 0.01, 0.01, 0.01, 0.01, 0.01, 0.01, 0.08, 0.11], "structure": {"cell_A": [[2.951, 2.951, 0.0], [-2.951, 2.951, 0.0], [0.0, 0.0, 34.56]], "symbols": "Cr Cr Cr Cr Cr Cr Cr Cr Cr Cr Cr Cr Cr Cr Cr Cr Au Au Cu Au Au Au Cu Au Au Au Cu Au", "substrate_atoms": 16, "positions_from_the_learned_potential_A": [[1.48, 1.48, 6.69], [0.0, 0.0, 8.17], [1.48, 1.48, 9.64], [0.0, 0.0, 11.12], [1.48, 1.48, 12.59], [0.0, 0.0, 14.07], [1.48, 1.48, 15.55], [0.0, 0.0, 17.02], [1.48, 4.43, 6.69], [0.0, 2.95, 8.17], [1.48, 4.43, 9.64], [0.0, 2.95, 11.12], [1.48, 4.43, 12.59], [0.0, 2.95, 14.07], [1.48, 4.43, 15.55], [0.0, 2.95, 17.02], [-2.94, 2.95, 27.87], [0.01, 2.95, 27.87], [-1.47, 4.43, 26.09], [1.48, 4.42, 26.03], [-2.95, 2.95, 24.17], [0.0, 2.95, 24.17], [-1.48, 4.42, 22.3], [1.47, 4.43, 22.32], [-2.95, 2.95, 20.45], [0.0, 2.95, 20.45], [1.47, 1.48, 18.6], [-1.47, 1.48, 18.58]], "relaxed_positions_A": [[1.48, 1.48, 6.69], [0.0, 0.0, 8.17], [1.48, 1.48, 9.64], [0.0, 0.0, 11.12], [1.48, 1.48, 12.6], [0.0, -0.0, 14.07], [1.48, 1.48, 15.57], [0.0, -0.0, 16.98], [1.48, 4.43, 6.69], [0.0, 2.95, 8.17], [1.48, 4.43, 9.64], [0.0, 2.95, 11.12], [1.48, 4.43, 12.6], [0.0, 2.95, 14.07], [1.48, 4.43, 15.56], [0.0, 2.95, 16.98], [-2.94, 2.96, 27.94], [0.0, 2.95, 27.94], [-1.47, 4.43, 26.16], [1.48, 4.42, 26.11], [-2.95, 2.95, 24.25], [-0.0, 2.95, 24.25], [-1.48, 4.43, 22.38], [1.48, 4.43, 22.4], [-2.95, 2.95, 20.55], [-0.0, 2.95, 20.55], [1.47, 1.48, 18.69], [-1.48, 1.47, 18.66]], "largest_force_eV_per_A": 0.036}, "run_times": ["structure search with the learned potential PET-MAD and D3 (28 atoms): 49 s on 16 vCPUs (AMD EPYC).", "r²SCAN+rVV10 relaxation of a slab in our DFT code, 5 runs (12 to 28 atoms): 14 to 155 s each on 16 vCPUs (AMD EPYC, Intel Xeon).", "r²SCAN+rVV10 single point of a slab in our DFT code, 5 runs (12 to 28 atoms): 18 to 164 s each on 16 vCPUs (Intel Xeon)."]}